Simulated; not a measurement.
{"formula": "KHg2InS4", "space_group": "I222", "property": "refractive index and optical absorption", "method": {"name": "r²SCAN+rVV10 by independent particles, moved to HSE06's gap, without excitons, local fields, phonons or spin–orbit coupling", "program": "dft", "known_error": "In our tests on 54 crystals with direct gaps over 1.2 eV, it missed the refractive index measured below the gap by 3% on average, while Abbe numbers were about a quarter too high, and absorption near the edge was often only half the measured."}, "notes": ["If p, d or f levels of Hg form a band edge, spin–orbit coupling mixes them, which can shrink the spread between polarisations.", "The onsets share the error of HSE06's gap. In our tests on 150 semiconductors to which it gave 1 to 4 eV, HSE06 missed the measured gap by 0.3 eV on average, and was up to about 1 eV too narrow in ionic ones.", "The remaining notes are on the crystal's structure and ground state.", "The gap in r²SCAN+rVV10 is typically 20 to 30% too narrow, by our tests."], "structure": {"cell": {"a": 6.696, "b": 7.714, "c": 8.283}, "sites": [["K", "2a", 0, 0, 0], ["Hg", "4j", 0, 0.5, 0.1877], ["In", "2c", 0, 0, 0.5], ["S", "8k", 0.218, 0.1834, 0.3281]], "relaxed_in": "r²SCAN+rVV10", "starting_structure": "a calculated one from the Alexandria database"}, "values": {"refractive_index_at_long_wavelengths": 2.33, "electronic_permittivity": 5.44, "refractive_index_at_589_nm": 2.48, "refractive_index_at_589_nm_by_polarisation": {"along a": 2.68, "along b": 2.53, "along c": 2.2}, "birefringence_at_long_wavelengths": 0.402, "birefringence_at_589_nm": 0.479, "abbe_number": 12, "onset_of_direct_absorption_at_1_per_μm_eV": 2.98, "onset_above_band_gap_eV": 0.38, "onset_of_direct_absorption_at_10_per_μm_eV": 3.79, "direct_absorption_at_589_nm_per_μm": 0, "efficiency_of_an_ideal_solar_cell_0.5_μm_thick_by_direct_absorption_percent": 4.2}, "ground_state": {"method": "r²SCAN+rVV10", "program": "dft", "energy_above_hull_meV_per_atom": 15, "magnetic_order": "none"}, "notes_on_the_results": {"notes": ["Every transition is moved up by 0.69 eV, which makes the least direct gap 2.89 eV, as in HSE06. The band gap in HSE06 is 2.61 eV, and without phonons nothing is absorbed between the two.", "The transition across r²SCAN+rVV10's least direct gap, at Γ, is allowed: its Kane energy 2|p|²/m is 1.24 eV, as a mean over polarisations (1.5 along a, 0.00 along b and 2.2 along c). That is summed over the 2 transitions within about 0.03 eV of the lowest.", "Some polarisation reaches 1 per μm at 2.93 eV, and at 3.02 eV all of them do, a spread of 0.09 eV. By axis, it is first reached at 2.96 eV along a, 3.02 eV along b and 2.93 eV along c.", "Up to 10 eV, the mean ε₂, smoothed by 0.1 eV, has a peak of 11 at 5.1 eV.", "Sunlight (AM1.5G) offers 5.0 mA/cm² above the band gap of 2.61 eV, of which a film 500 nm thick on a mirror, with no reflection at its front, absorbs 2.0 by direct transitions. With only the radiative loss of a perfect absorber with that gap, a film's efficiency would be 4.2%."]}, "run_times": {"this_property": ["HSE06 single point with band energies (8 atoms, 45 k-points, bands at 5 k-points): 15 s on 16 vCPUs (AMD EPYC).", "r²SCAN+rVV10 single point with independent-particle optics (8 atoms, 96 k-points, 48-point k-mesh for the optics, 82 bands, k·p interpolation between the k-points): 28 s on 4 vCPUs (AMD EPYC).", "r²SCAN+rVV10 single point with independent-particle optics (8 atoms, 96 k-points, 1 k-point for the optics, 15 empty bands): 16 s on 4 vCPUs (AMD EPYC).", "Together these used 6.9 vCPU-minutes."]}}